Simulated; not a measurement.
{"formula": "AgIn2F7", "space_group": "R-3m", "property": "effective masses", "method": {"name": "r²SCAN without spin–orbit coupling or phonons, as the bare bands' conductivity masses, averaged over each edge's carriers at 300 K", "program": "The DFT code and BoltzTraP2 26.3.1"}, "notes": ["A carrier's mass is the harmonic mean over directions.", "The distance to the next band is the least at one k-point, among the states within 0.1 eV of the edge.", "Spin–orbit coupling on its heavy atoms can change the masses markedly.", "Spin–orbit coupling splits a degenerate valence top, and can make the holes' density-of-states mass lighter.", "Values are capped at 50 mₑ. A heavier mass is only rough, and the interpolation's noise can make it far too light.", "Coordinates of k are in the reciprocal axes of the conventional cell.", "The remaining notes are on the crystal's structure and ground state.", "r²SCAN puts Cu's and Ag's filled d levels too high, so such a compound's gap is typically 1 to 2 eV too narrow, and can close."], "caution": "Some of these results are doubtful; see the notes after them.", "structure": {"cell": {"a": 3.807, "c": 31.764}, "sites": [["Ag", "3a", 0, 0, 0], ["In", "6c", 0, 0, 0.435], ["F", "3b", 0, 0, 0.5], ["F", "6c", 0, 0, 0.0862], ["F", "6c", 0, 0, 0.2164], ["F", "6c", 0, 0, 0.3705]], "relaxed_in": "r²SCAN", "starting_structure": "a calculated one from the Alexandria database"}, "values": {"electron_mass_mₑ": 0.43, "electron_masses_by_direction_mₑ": {"in the ab plane": 0.44, "along c": 0.42}, "electron_density_of_states_mass_mₑ": 0.43, "effective_density_of_conduction_states_at_300_K_per_cm3": 7e+18, "conduction_bottom_at": "Γ", "distance_to_the_next_conduction_band_eV": 1.62, "hole_mass_mₑ": 16, "hole_masses_by_direction_mₑ": {"in the ab plane": 11, "along c": "over 50"}, "hole_density_of_states_mass_mₑ": 25, "effective_density_of_valence_states_at_300_K_per_cm3": 3.2e+21, "valence_top_at": "zone-boundary point k = (0, 0, 1.5)", "distance_to_the_next_valence_band_eV": 0.0}, "ground_state": {"method": "r²SCAN", "program": "dft", "energy_above_hull_meV_per_atom": 52, "magnetic_order": "none"}, "notes_on_the_results": {"notes": ["The valence band comes within 0.02 eV of its top at Γ too.", "Holes, whose edge lies at the zone-boundary point k = (0, 0, 1.5): 10.6 mₑ in the ab plane and 12000 along c, with a harmonic mean of 15.9. Their band comes within 0.02 eV of that edge at Γ, where the gap counts as direct. Their density-of-states mass, with all bands and valleys, is 25.1 mₑ. Two bands meet at the edge, to within 5 meV.", "The gap of these bands, 1.27 eV, is well under HSE06's with spin–orbit coupling, 2.60, so their edges may be other states than the real ones, or have other shapes."], "on_the_method": {"known_error": "We have no test on bands as narrow as its holes', whose masses depend strongly on the functional, and whose real carriers often hop as small polarons."}}, "run_times": {"this_property": ["r²SCAN single point with band energies, 5 runs (10 atoms, 100 k-points): from 6 s (bands at 3 k-points) to 16 s (bands at 148 k-points) on 4 vCPUs (AMD EPYC), summing to 46 s.", "r²SCAN single point with band energies, 2 runs (10 atoms, 100 k-points, bands at 320 k-points): 8 to 9 s each on 16 vCPUs (AMD EPYC).", "BoltzTraP2, band interpolation and Boltzmann transport (10 atoms, 3 bands, 231 irreducible k-points): 13 s on 4 vCPUs (AMD EPYC).", "Together these used 8.5 vCPU-minutes."]}}